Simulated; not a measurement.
{"formula": "Ti2Co4GaGe", "space_group": "R-3m", "property": "orbital make-up of the electronic states", "method": {"name": "r²SCAN, with Löwdin's projections of the states", "program": "our DFT code", "known_error": "In our tests on 61 crystals, our DFT code and VASP agreed within 0.05 eV on a centre and 1 point on a share nine times in ten, but another choice of orbitals often changes a share by 10 to 60% of itself, and typically moves a centre by 0.1 eV, or by 0.3 for an early metal's d and 0.7 for a metal's p."}, "notes": ["Our DFT code projects the states on free atoms' orbitals, made orthogonal by Löwdin's method, and our own script averages over energy, so counts and shares are approximate.", "A shell's centre is the mean energy of the middle 80% of its filled states, over all its element's atoms, and its marks are the means around their 10% and 90% points. Its count includes its share of the bonds, so a formally empty shell has one too.", "Energies are from the Fermi level, and states are counted down to −12 eV, or −17 for Ti 3d, Ga 4s, Ga 4p, Ge 4s and Ge 4p. A shell may have gaps between its marks, so its centre is a mean and needn't be a level. Weight in a distant band can pull a mark far out, and the centre too.", "Densities of states are of both spins, and are converged to about 5%, except beside narrow peaks and in dips. Those at the Fermi level are averaged over about 0.1 eV, so beside a steep edge they take in its tail.", "The rest of the states lies in shells that aren't named, such as most elements' outer s, or in no orbital, as between the atoms. Most metals' empty p shells aren't projected on, so their neighbours' counts and shares take in part of that weight.", "The remaining notes are on the crystal's structure and ground state.", "r²SCAN puts the magnetic metals Cr, Fe and Co too low in energy beside many of their compounds, so one that has been made can seem unstable, most of all where that element is among its competing phases.", "r²SCAN can give a metal moments that are too large, or that the real one lacks, and can choose the wrong order."], "values": {"filled_shells": {"Ti 3d": {"electrons_per_atom": 3.0, "centre_eV": -2.54, "lower_mark_eV": -5.3, "upper_mark_eV": -0.9}, "Co 3d": {"electrons_per_atom": 7.9, "centre_eV": -2.13, "lower_mark_eV": -3.9, "upper_mark_eV": -0.9}, "Ga 4s": {"electrons_per_atom": 1.2, "centre_eV": -7.78, "lower_mark_eV": -9.0, "upper_mark_eV": -3.9}, "Ga 4p": {"electrons_per_atom": 2.8, "centre_eV": -3.61, "lower_mark_eV": -6.0, "upper_mark_eV": -1.1}, "Ge 4s": {"electrons_per_atom": 1.4, "centre_eV": -10.12, "lower_mark_eV": -11.2, "upper_mark_eV": -5.8}, "Ge 4p": {"electrons_per_atom": 3.3, "centre_eV": -4.43, "lower_mark_eV": -6.2, "upper_mark_eV": -1.4}}, "states_at_the_fermi_level_per_eV_per_atom": 0.33, "mean_states_per_eV_per_atom_in_ranges_from_the_fermi_level": {"−1.5 to 0 eV": 0.91, "−0.3 to 0 eV": 0.3, "0 to 0.3 eV": 0.32, "0 to 1.5 eV": 0.57}, "shares_at_the_fermi_level_percent": {"Co 3d": 43, "Ti 3d": 35, "Ga 4p": 9, "Ge 4p": 6, "Ge 4s": 1, "the rest": 7}, "states_at_the_fermi_level_per_eV_per_atom_of_its_element": {"Ti 3d": 0.46, "Co 3d": 0.28, "Ga 4s": 0.011, "Ga 4p": 0.23, "Ge 4s": 0.014, "Ge 4p": 0.15}}, "structure": {"cell": {"a": 4.1, "c": 20.082}, "sites": [["Ti", "6c", 0, 0, 0.2507], ["Co", "6c", 0, 0, 0.1258], ["Co", "6c", 0, 0, 0.3759], ["Ga", "3a", 0, 0, 0], ["Ge", "3b", 0, 0, 0.5]], "relaxed_in": "r²SCAN", "starting_structure": "a guess, made by putting other elements into another crystal's structure, and relaxing or resizing it with learned potentials"}, "ground_state": {"method": "r²SCAN", "program": "our DFT code", "energy_above_hull_meV_per_atom": 4, "magnetic_order": "ferromagnetic"}, "notes_on_the_results": {"notes": ["Within 1.5 eV of the Fermi level the density of states, per eV and atom and averaged over about 0.1 eV, is highest (1.82) at +1.35 eV. Within 1.5 eV of the Fermi level it is lowest (0.13) at +0.85 eV."]}, "run_times": {"this_property": ["Our DFT code, r²SCAN single point with density of states (8 atoms, 10×10×10 k-mesh, 19×19×19 k-mesh for the density of states, spin-polarised): 89 s on 16 vCPUs (AMD EPYC)."]}}